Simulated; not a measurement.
{"formula": "Ba2NdPaAs4", "space_group": "P2/m", "property": "effective masses", "method": {"name": "r²SCAN+rVV10 without spin–orbit coupling or phonons, as the bare bands' conductivity masses, averaged over each edge's carriers at 300 K", "program": "Our DFT code and BoltzTraP2 26.3.1", "known_error": "We have no test on f bands, whose masses depend strongly on the functional."}, "notes": ["A carrier's mass is the harmonic mean over directions.", "The distance to the next band is the least at one k-point, among the states within 0.1 eV of the edge.", "Real 4f levels, which are left out, can lie within the gap, and then take the place of a band edge.", "In reality an actinide's 5f bands are much changed by spin–orbit coupling and by correlation, which are left out, so the figures for any edge that is made of them are only a rough guide.", "Coordinates of k are in the reciprocal axes of the conventional cell.", "The remaining notes are on the crystal's structure and ground state.", "Few compounds of Pa have been made, so a missing competing phase is likelier than usual.", "Nd is calculated as trivalent, with its 4f electrons held in the core, so their moment and levels are left out. Its PAW file is pslibrary's, regenerated with an added f projector that was set by agreement with VASP.", "Spin–orbit coupling, which is left out, splits the 5f bands of protactinium, and may change the band gap markedly."], "caution": "Some of these results are doubtful; see the notes after them.", "structure": {"cell": {"a": 7.504, "b": 4.364, "c": 7.868, "beta": 108.59}, "sites": [["Ba", "1a", 0, 0, 0], ["Ba", "1e", 0.5, 0.5, 0], ["Nd", "1f", 0, 0.5, 0.5], ["Pa", "1g", 0.5, 0, 0.5], ["As", "2m", 0.2537, 0, 0.7108], ["As", "2n", 0.2773, 0.5, 0.2942]], "relaxed_in": "r²SCAN+rVV10", "starting_structure": "a calculated one from the Alexandria database"}, "values": {"electron_mass_mₑ": 0.36, "electron_masses_by_direction_mₑ": {"at 6° from [10−1]": 0.91, "across that direction": 0.28}, "electron_density_of_states_mass_mₑ": 0.49, "effective_density_of_conduction_states_at_300_K_per_cm3": 8.6e+18, "conduction_bottom_at": "Γ", "distance_to_the_next_conduction_band_eV": 0.06, "hole_mass_mₑ": 0.35, "hole_masses_by_direction_mₑ": {"at 12° from [101]": 0.21, "along b": 0.41, "at 9° from [10−1]": 0.84}, "hole_density_of_states_mass_mₑ": 0.39, "effective_density_of_valence_states_at_300_K_per_cm3": 6.1e+18, "valence_top_at": "zone-boundary point k = (0.5, 0, −0.5)", "distance_to_the_next_valence_band_eV": 0.22}, "ground_state": {"method": "r²SCAN+rVV10", "program": "our DFT code", "energy_above_hull_meV_per_atom": 4, "magnetic_order_without_4f_moments": "none"}, "notes_on_the_results": {"notes": ["Spin–orbit coupling, which is left out, may take much of so narrow a gap or invert it, which would make these masses false.", "The remaining notes are on the crystal's structure and ground state.", "A further run in VASP shows that spin–orbit coupling may open, close or invert a gap in the ground state.", "In r²SCAN+rVV10, a gap as narrow as this crystal's is often half the real one, or less."]}, "run_times": {"this_property": ["Our DFT code, r²SCAN+rVV10 single point with band energies, 5 runs (8 atoms, 96 k-points): from 9 s (bands at 72 k-points) to 29 s (bands at 320 k-points) on 16 vCPUs, summing to 77 s.", "BoltzTraP2, band interpolation and Boltzmann transport (8 atoms, 5 bands, 574 irreducible k-points): 5 s on 4 vCPUs (Intel Xeon).", "Together these used 21 vCPU-minutes."]}}